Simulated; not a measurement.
{"formula": "BaTiSe2S", "space_group": "P4/mmm", "property": "orbital make-up of the electronic states", "method": {"name": "r²SCAN+rVV10, with Löwdin's projections of the states", "program": "our DFT code", "known_error": "In our tests on 61 crystals, our DFT code and VASP agreed within 0.05 eV on a centre and 1 point on a share nine times in ten, but another choice of orbitals often changes a share by 10 to 60% of itself, and typically moves a centre by 0.1 eV, or by 0.3 for an early metal's d and 0.7 for a metal's p."}, "notes": ["Our DFT code projects the states on free atoms' orbitals, made orthogonal by Löwdin's method, and our own script averages over energy, so counts and shares are approximate.", "A shell's centre is the mean energy of the middle 80% of its filled states, over all its element's atoms, and its marks are the means around their 10% and 90% points. Its count includes its share of the bonds, so a formally empty shell has one too.", "Energies are from the Fermi level, and states are counted down to −17 eV. A shell may have gaps between its marks, so its centre is a mean and needn't be a level. Weight in a distant band can pull a mark far out, and the centre too.", "Densities of states are of both spins, and are converged to about 5%, except beside narrow peaks and in dips. Those at the Fermi level are averaged over about 0.1 eV, so beside a steep edge they take in its tail.", "The rest of the states lies in shells that aren't named, such as most elements' outer s, or in no orbital, as between the atoms. Most metals' empty p shells aren't projected on, so their neighbours' counts and shares take in part of that weight.", "The empty d shell of Ba is projected on for the shares, and not for the counts.", "The d shell of Ba is wide enough to take in part of the neighbours' states, so its weight at the Fermi level can be too high.", "These states are calculated without spin–orbit coupling, which would split Ba 5p and Se 4p."], "structure": {"cell": {"a": 5.074, "c": 4.732}, "sites": [["Ba", "1a", 0, 0, 0], ["Ti", "1d", 0.5, 0.5, 0.5], ["Se", "2e", 0, 0.5, 0.5], ["S", "1c", 0.5, 0.5, 0]], "relaxed_in": "r²SCAN+rVV10", "starting_structure": "a calculated one from the Alexandria database"}, "values": {"filled_shells": {"Ba 5p": {"electrons_per_atom": 6.0, "centre_eV": -13.0, "lower_mark_eV": -13.7, "upper_mark_eV": -12.3}, "Ti 3d": {"electrons_per_atom": 2.7, "centre_eV": -3.29, "lower_mark_eV": null, "upper_mark_eV": -1.3}, "Se 4p": {"electrons_per_atom": 4.9, "centre_eV": -2.59, "lower_mark_eV": -4.4, "upper_mark_eV": -0.8}, "S 3p": {"electrons_per_atom": 4.8, "centre_eV": -2.9, "lower_mark_eV": -4.7, "upper_mark_eV": -0.8}}, "states_at_the_fermi_level_per_eV_per_atom": 0.21, "mean_states_per_eV_per_atom_in_ranges_from_the_fermi_level": {"−1.5 to 0 eV": 0.64, "−0.3 to 0 eV": 0.26, "0 to 0.3 eV": 0.17, "0 to 1.5 eV": 0.71}, "shares_at_the_fermi_level_percent": {"Se 4p": 39, "Ti 3d": 37, "S 3p": 20, "Ba 5d": 2, "the rest": 2}, "states_at_the_fermi_level_per_eV_per_atom_of_its_element": {"Ba 5d": 0.026, "Ti 3d": 0.39, "Se 4p": 0.21, "S 3p": 0.21}}, "ground_state": {"method": "r²SCAN+rVV10", "program": "our DFT code", "energy_above_hull_meV_per_atom": 82, "magnetic_order": "none"}, "notes_on_the_results": {"notes": ["Part of Ti 3d lies far down, among the s bands, which pull its lower mark down to −7.5 eV, so that isn't given as a value.", "Within 1.5 eV of the Fermi level the density of states, per eV and atom and averaged over about 0.1 eV, is highest (1.85) at +1.35 eV. Within 1.5 eV of the Fermi level it is lowest (0.15) at +0.05 eV."]}, "run_times": {"this_property": ["Our DFT code, r²SCAN+rVV10 single point with density of states, 2 runs (5 atoms, 392 k-points, 2,366-point k-mesh for the density of states): 68 to 69 s each on 4 vCPUs (Intel Xeon).", "Of these, the runs added for the analysis of the shells (methods run: r²SCAN+rVV10) used 4.5 vCPU-minutes.", "Of these, the runs added for the analysis of the Fermi level (methods run: r²SCAN+rVV10) used 4.6 vCPU-minutes.", "A calculation may also rest on runs that weren't added for it."]}}